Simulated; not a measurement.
{"formula": "GeAsSe", "space_group": "Pnna", "property": "one free layer's structure and bands, and the energy to peel it off the crystal", "method": {"name": "r²SCAN+rVV10, with HSE06 for the gap that is marked so", "program": "dft", "known_error": "In our tests its exfoliation energies lay within the wide scatter of measurements for three crystals and 35% under the one measurement for a fourth, the gaps of 11 monolayers were on average a fifth narrower than tunnelling spectra give on a substrate (which itself narrows them), and the ionisation energies of three dichalcogenides were within 0.15 eV of the usual values on a substrate, so that with the narrow gaps their affinities came out 0.4 to 0.6 eV too large, while wide-gap BN's ionisation energy was 1.5 eV too small. Those tests were all without HSE06."}, "notes": ["X lies along the layer's a, and Y along its b.", "Here k is in the reciprocal vectors of the layer's cell.", "The layer's values leave out spin–orbit coupling.", "The shortest contact between the crystal's layers is Se–Se.", "The layer was relaxed with about 14 Å of vacuum between its images, keeping its symmetry, and wasn't tested for distortions or unstable vibrations. Its cell is converged to about 0.3% by its stress, with any steps made between relaxations in fixed cells.", "The space group and the ground state are the bulk crystal's, as are the sizes of the errors in the later notes, though their warnings about the method hold for the layer too.", "The remaining notes are on the crystal's structure and ground state.", "The gap in r²SCAN+rVV10 is typically 20 to 30% too narrow, by our tests."], "caution": "Some of these results are doubtful; see the notes after them.", "structure": {"free_layer": {"layer_group_in_its_standard_setting": "p2_122", "cell": {"a": 5.04, "b": 10.208, "gamma": 90.0}, "columns": ["element", "x", "y", "height_Å"], "atoms": [["Ge", 0.0, 0.5, -0.238], ["Ge", 0.4556, 0.75, 0.0], ["Ge", 0.5444, 0.25, 0.0], ["Ge", 0.0, 0.0, 0.238], ["As", 0.3263, 0.0845, -1.388], ["As", 0.6737, 0.9155, -1.388], ["As", 0.3263, 0.4155, 1.388], ["As", 0.6737, 0.5845, 1.388], ["Se", 0.1815, 0.6578, -1.691], ["Se", 0.8185, 0.3422, -1.691], ["Se", 0.1815, 0.8422, 1.691], ["Se", 0.8185, 0.1578, 1.691]], "relaxed_in": "r²SCAN+rVV10"}, "bulk_crystal": {"cell": {"a": 5.085, "b": 10.188, "c": 11.907}, "sites": [["Ge", "4c", 0.25, 0, 0.2343], ["Ge", "4d", 0.7052, 0.25, 0.25], ["As", "8e", 0.0785, 0.5855, 0.8688], ["Se", "8e", 0.0716, 0.6566, 0.39]], "relaxed_in": "r²SCAN+rVV10", "starting_structure": "a measured one from the Crystallography Open Database"}}, "values": {"exfoliation_energy_meV_per_Å2": 17.9, "exfoliation_energy_meV_per_atom": 77, "layer_band_gap_eV": 2.25, "layer_gap_is_direct": null, "layer_least_direct_gap_eV": 2.29, "layer_least_direct_gap_at": "a point 0.3 of the way from Γ to X", "layer_band_gap_hse06_eV": 2.75, "layer_ionisation_energy_eV": 5.94, "layer_electron_affinity_eV": 3.69, "layer_magnetic_order": "none", "layer_thickness_between_outermost_nuclei_Å": 3.38, "layer_strain_when_freed_percent": {"least": -0.9, "greatest": 0.2}, "layer_spacing_in_the_crystal_Å": 5.95, "shortest_contact_between_layers_Å": 3.65}, "ground_state": {"method": "r²SCAN+rVV10", "program": "dft", "energy_above_hull_meV_per_atom": 0, "magnetic_order": "none"}, "notes_on_the_results": {"notes": ["The layer's gap comes out indirect, with its valence top at Γ and its conduction bottom at a point near k = (0.18, 0.22), but by under 0.1 eV, too little for the method to settle.", "In HSE06, by the DFT code, at the same positions and without spin–orbit coupling, the layer's gap is 2.75 eV, direct or nearly so. The crystal's gap in HSE06 is 2.27 eV."]}, "run_times": {"this_property": ["r²SCAN+rVV10 single point, 6 runs (24 atoms, 45 k-points): 18 to 38 s each on 16 vCPUs, summing to 2.9 min.", "r²SCAN+rVV10 single point, 2 runs (12 atoms, 15 k-points, cell with vacuum): 47 s to 1.9 min each on 4 vCPUs.", "r²SCAN+rVV10 relaxation in a fixed cell, 4 runs (12 atoms, 15 k-points, cell with vacuum): from 37 s (3 steps) to 1.7 min (4 steps) on 16 vCPUs, summing to 4.5 min.", "r²SCAN+rVV10 single point with band energies, 2 runs (12 atoms, 15 k-points, cell with vacuum): 28 s (bands at 17 k-points) and 40 s (bands at 30 k-points) on 16 vCPUs (AMD EPYC).", "r²SCAN+rVV10 single point with band energies (12 atoms, 15 k-points, bands at 10 k-points, cell with vacuum): 87 s on 4 vCPUs (Intel Xeon).", "HSE06 single point with band energies, 2 runs: 88 s (12 atoms, 8 k-points, bands at 3 k-points, cell with vacuum) and 6.1 min (24 atoms, 20 k-points, bands at 6 k-points) on 32 vCPUs (AMD EPYC).", "Together these used 6.6 vCPU-hours."]}}